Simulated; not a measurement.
{"formula": "Pr3BiO6", "space_group": "R-3", "property": "relaxed structure and formation energy", "method": {"name": "r²SCAN", "program": "Our DFT code, and our DFT code for spin–orbit coupling", "known_error": "On compounds of trivalent lanthanides with 4f in the core in our tests, it missed measured volumes by 1.5% and five formation enthalpies by 0.1 eV per atom on average. Its competing phases and elements may have used any of our builds. Put on one zero, their energies agreed within 0.13 meV per atom in nine of ten, but about one magnetic run in fifty ended in another state."}, "notes": ["A learned potential took the relaxation's first steps, and DFT finished it. No distortion of lower symmetry was looked for, except any that an order of spins or orbitals brings, so the crystal may be unstable against one.", "The values with spin–orbit coupling rest on a further run, with no atom moved. All the others leave it out. In our tests on four compounds of Pb, formation energies lay 0.12 eV per atom below measured enthalpies on average without the coupling, and 0.03 below with it.", "The hull is built from a list of measured and predicted phases of these elements, in the same method. Most of those were relaxed by a learned potential and then loosely by DFT, which in a few left the potential's cell as it was.", "A label such as Bi1 counts that element's sites, in the structure's order.", "The formation energy is relative to double hcp Pr, rhombohedral Bi and O₂ molecules.", "Our list of phases has no other structure of this formula, so none was compared.", "Pr is calculated as trivalent, with its 4f electrons held in the core, so their moment and levels are left out. Its PAW file is pslibrary's, regenerated with an added f projector that was set by agreement with VASP.", "The gap in r²SCAN is usually too narrow, unless a real 4f level lies inside it.", "With spin–orbit coupling a gap in r²SCAN is usually too narrow, so it needn't be nearer the real one than the gap without."], "values": {"formation_energy_eV_per_atom": -2.956, "energy_above_hull_meV_per_atom": 55, "band_gap_eV": 3.08, "gap_is_direct": false, "least_direct_gap_eV": 3.16, "density_g_per_cm3": 6.83, "volume_Å3_per_atom": 17.7, "magnetic_order_without_4f_moments": "none", "formation_energy_with_spin_orbit_eV_per_atom": -2.908, "band_gap_with_spin_orbit_eV": 2.72, "least_direct_gap_with_spin_orbit_eV": 2.74, "dimensions_of_bonding": 3, "is_polar": false, "nearest_neighbours_Å": {"Bi–O": 2.36, "Pr–O": 2.36}, "neighbours": {"Pr": "6 O at 2.36 to 2.49 Å", "Bi1": "6 O at 2.36 Å [BiO₆ octahedron, angles 81 to 99°]", "Bi2": "6 O at 2.40 Å [BiO₆ octahedron, angles 80 to 100°]", "O1": "3 Pr (1 at 2.36, 1 at 2.47 and 1 at 2.49 Å) and 1 Bi at 2.40 Å", "O2": "1 Bi at 2.36 Å and 3 Pr (1 at 2.40, 1 at 2.42 and 1 at 2.44 Å)"}, "shortest_distances_of_other_pairs_Å": {"Pr–Bi": 3.54, "Pr–Pr": 3.71}, "lowest_mixture_of_other_formulas": [{"formula": "Pr2O3", "space_group": "Ia-3", "share_of_atoms": 0.6, "formation_energy_eV_per_atom": -3.548, "structure_is_from": "the Materials Project"}, {"formula": "Pr3Bi5O12", "space_group": "I-43m", "share_of_atoms": 0.4, "formation_energy_eV_per_atom": -2.205, "structure_is_by_analogy": true}], "energy_above_that_mixture_meV_per_atom": 55}, "structure": {"cell": {"a": 10.163, "c": 11.876}, "sites": [["Pr", "18f", 0.0387, 0.2653, 0.2092], ["Bi", "3a", 0, 0, 0], ["Bi", "3b", 0, 0, 0.5], ["O", "18f", 0.0264, 0.2198, 0.4047], ["O", "18f", 0.0281, 0.187, 0.8695]], "relaxed_in": "r²SCAN", "before_relaxation": {"source": "a calculated one from the Alexandria database", "space_group": "R-3", "cell": {"a": 10.199, "c": 11.929}, "sites": [["Pr", "18f", 0.0387, 0.2651, 0.2092], ["Bi", "3a", 0, 0, 0], ["Bi", "3b", 0, 0, 0.5], ["O", "18f", 0.0269, 0.2208, 0.4043], ["O", "18f", 0.028, 0.1875, 0.8688]]}}, "notes_on_the_results": {"notes": ["Through its 6 O, Pr shares edges with 4 Pr and 2 Bi, and corners with 4 Pr (Pr–O–Pr 125 to 128°) and 2 Bi. Through its 6 O, each Bi shares edges with 6 Pr, and corners with 6 Pr.", "The relaxed crystal is itself among the listed phases, one from Alexandria.", "Formation energies here have false steps from one lanthanide to the next. In our tests against measurement, and relative to La₂O₃, the sesquioxides in plain r²SCAN are bound too weakly by 0.4 eV for each Pr, 0.25 for Nd and 0.1 for Sm, and too strongly for Tb to Tm. The steps are smaller in alloys. The energy above the hull mostly cancels these steps. These calculations overstate the lanthanides' contraction. In our r²SCAN tests against measured cells, insulators' volumes were typically 2% too large with Pr or Nd and 1 to 2% too small with Dy to Tm, against 0.5% too large with Y, La or Lu. Pr's filled 4f level can really lie above the anions' bands, and narrow the gap greatly. Pr₂O₃'s measured optical gap is 3.9 eV (quoted by Boust et al., arXiv:2110.00400), while in our test HSE06 gave 5.3 with Pr's 4f shell frozen.", "No moments survive from a start with parallel spins.", "The band gap is indirect, from a point near k = (0, 0, 1) to a point near k = (0, 0, 0.49). At their nearest, the two edges' k-points lie 0.27 Å⁻¹ apart. The least direct gap lies at a point near k = (0, 0, 0.8). Here k is in the reciprocal axes of the conventional cell.", "The earlier builds can't add it with PAW files that hold 4f electrons in the core. The two runs' gaps are 2.74 eV with the coupling and 3.10 eV without it, and the gap that is given adds that change to the ground state's own."]}, "run_times": {"relaxation_and_ground_state": ["The learned potential PET-OMat, first guess at the structure, which DFT may not use (20 atoms): 11 s on 4 vCPUs (AMD EPYC).", "Our DFT code, r²SCAN single point, 2 runs (20 atoms): 12 s (32 k-points, spin-polarised) and 12 s (112 k-points) on 4 vCPUs.", "Our DFT code, r²SCAN relaxation (20 atoms, 32 k-points, 5 steps): 11 s on 4 vCPUs (AMD EPYC 9R45).", "Our DFT code, r²SCAN single point with band energies (20 atoms, 32 k-points, bands at 34 k-points): 10 s on 16 vCPUs (Intel Xeon).", "Our DFT code, r²SCAN single point with band energies (20 atoms, 32 k-points, bands at 23 k-points): 21 s on 4 vCPUs (Intel Xeon).", "Our DFT code, r²SCAN single point with band energies (20 atoms, 3×3×3 k-mesh, bands at 12 k-points): 16 s on 4 vCPUs (Intel Xeon).", "Our DFT code, r²SCAN+SOC single point with band energies (20 atoms, 3×3×3 k-mesh, bands at 12 k-points, with a search for the band edges over many further k-points): 3.1 min on 4 vCPUs (Intel Xeon).", "Together these used 20 vCPU-minutes."]}}